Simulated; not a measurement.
{"formula": "ScCoPdAl", "space_group": "F-43m", "property": "plasma frequency and Fermi velocity", "method": {"name": "r²SCAN", "program": "The DFT code and BoltzTraP2 26.3.1", "known_error": "In our tests on 28 metals, its plasma frequencies missed the measured ones by 13% in the median and were mostly too high, most of all in the magnets Fe and FeSn, at 1.7 and 2.6 times the measured."}, "notes": ["BoltzTraP2 interpolated the bands from 168 irreducible k-points. The sums over the Fermi surface are at 300 K, without spin–orbit coupling, averaged over magnetic domains. The plasma frequency is Drude's, unscreened. All electrons are taken to have one mean free path λ, which isn't calculated. Correlations that make electrons heavier are left out.", "These are the figures of the magnetic order that is given, and can change much with that order.", "The remaining notes are on the crystal's structure and ground state.", "r²SCAN puts the magnetic metals Cr, Fe and Co too low in energy beside many of their compounds, so one that has been made can seem unstable, most of all where that element is among its competing phases.", "r²SCAN can give a metal moments that are too large, or that the real one lacks, and can choose the wrong order."], "values": {"plasma_frequency_eV": 4.02, "rms_fermi_velocity_1e5_m_per_s": 5.15, "resistivity_times_mean_free_path_1e-16_ohm_m2": 16.7}, "structure": {"cell": {"a": 6.199}, "sites": [["Sc", "4a", 0, 0, 0], ["Co", "4c", 0.25, 0.25, 0.25], ["Pd", "4d", 0.75, 0.75, 0.75], ["Al", "4b", 0.5, 0.5, 0.5]], "relaxed_in": "r²SCAN", "starting_structure": "a calculated one from the Open Quantum Materials Database"}, "ground_state": {"method": "r²SCAN", "program": "dft", "energy_above_hull_meV_per_atom": 24, "magnetic_order": "antiferromagnetic"}, "notes_on_the_results": {"notes": ["On their own k-mesh, these sums have 0.35 states per eV and atom at the Fermi level."]}, "run_times": {"this_property": ["r²SCAN single point with band energies, 3 runs (8 atoms, 2,048 k-points, spin-polarised): from 24 s (bands at 75 k-points) to 37 s (bands at 320 k-points) on 16 vCPUs (AMD EPYC), summing to 90 s.", "BoltzTraP2, band interpolation and Boltzmann transport, 2 runs (8 atoms, 10 bands): 10 s (75 irreducible k-points) and 11 s (168 irreducible k-points) on 4 vCPUs (AMD EPYC).", "Together these used 25 vCPU-minutes."]}}